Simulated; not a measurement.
{"formula": "TaGeSi", "space_group": "P3_212", "property": "plasma frequency and Fermi velocity", "method": {"name": "r²SCAN", "program": "The DFT code and BoltzTraP2 26.3.1", "known_error": "In our tests on 28 metals, its plasma frequencies missed the measured ones by 13% in the median and were mostly too high, most of all in the magnets Fe and FeSn, at 1.7 and 2.6 times the measured."}, "notes": ["BoltzTraP2 interpolated the bands from 185 irreducible k-points. The sums over the Fermi surface are at 300 K, without spin–orbit coupling. The plasma frequency is Drude's, unscreened. All electrons are taken to have one mean free path λ, which isn't calculated. Correlations that make electrons heavier are left out."], "structure": {"cell": {"a": 4.873, "c": 6.654}, "sites": [["Ta", "3a", 0.1643, 0.8357, "2/3"], ["Ge", "3a", 0.5051, 0.4949, "2/3"], ["Si", "3a", 0.8271, 0.1729, "2/3"]], "relaxed_in": "r²SCAN", "starting_structure": "a calculated one from the Materials Project"}, "values": {"plasma_frequency_eV": 3.66, "rms_fermi_velocity_1e5_m_per_s": 4.32, "resistivity_times_mean_free_path_1e-16_ohm_m2": 18.0, "lowest_plasma_frequency_eV": 3.47, "highest_plasma_frequency_eV": 4.03, "resistivity_times_mean_free_path_along_best_axis_1e-16_ohm_m2": 17.9, "resistivity_times_mean_free_path_along_worst_axis_1e-16_ohm_m2": 18.4}, "ground_state": {"method": "r²SCAN", "program": "dft", "energy_above_hull_meV_per_atom": 84, "magnetic_order": "none"}, "notes_on_the_results": {"notes": ["The plasma frequency is 3.47 eV in the ab plane and 4.03 along c, with a root mean square of 3.66. On their own k-mesh, these sums have 0.42 states per eV and atom at the Fermi level.", "The resistivity times λ is 17.9 × 10⁻¹⁶ Ω m² in the ab plane and 18.4 along c, with a harmonic mean of 18.0."]}, "run_times": {"this_property": ["r²SCAN single point with band energies (9 atoms, 384 k-points, bands at 80 k-points): 12 s on 4 vCPUs (AMD EPYC).", "r²SCAN single point with band energies, 2 runs (9 atoms, 384 k-points): 7 s (bands at 185 k-points) and 18 s (bands at 320 k-points) on 16 vCPUs.", "BoltzTraP2, band interpolation and Boltzmann transport, 2 runs (9 atoms, 3 bands): 7 s (185 irreducible k-points) and 8 s (80 irreducible k-points) on 4 vCPUs (AMD EPYC).", "Together these used 8.5 vCPU-minutes."]}}